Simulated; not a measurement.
{"formula": "DyNiIn2", "space_group": "Cmcm", "property": "optical response and colour of a metal", "method": {"name": "r²SCAN", "program": "our DFT code", "known_error": "In our tests on 21 metals, its reflectance near 633 nm missed the measured one by 4 percentage points in the median, but by 19 to 28 in copper, TiN and AuAl₂, and in an earlier test by 38 in VN."}, "notes": ["The spectrum is that of independent particles, without local fields or spin–orbit coupling. The free electrons' damping isn't calculated, but taken as 0.1 eV. The transitions between bands are smeared by 0.1 eV, and their lifetimes, which would smooth peaks and dips, are left out.", "A reflectance is a flat surface's at normal incidence, and the colour is that of its mirror reflection in daylight. They and ε are means over polarisations. The film is free-standing and has that mean ε, and the sunlight is AM1.5G. The sphere is far smaller than the wavelength, and a value for a range is a mean over photon energy. The dip is the lowest clear local minimum from 390 to 750 nm, and its place is only rough.", "The 4f electrons of Dy are held in the core, so every transition from or to them is missing.", "The lowest plasmon is taken as the first energy at which ε₁ rises through zero with an ε₂ under 2, or under 5 if that zero is sharp. The strongest peak of energy loss can lie far higher. Over 8 eV ε₁ often grazes zero, so the plasmon can be many eV wide, and another zero could have counted. Its energy hasn't been tested against measurement.", "The remaining notes are on the crystal's structure and ground state.", "Dy is calculated as trivalent, with its 4f electrons held in the core, so their moment and levels are left out. Its PAW file is pslibrary's, regenerated with an added f projector that was set by agreement with VASP."], "values": {"unscreened_plasma_energy_of_free_electrons_eV": 3.75, "least_unscreened_plasma_energy_over_polarisations_eV": 3.18, "polarisation_of_plasmon_and_onset": "along a", "lowest_plasmon_eV": 12.85, "interband_onset_eV": null, "reflectance_percent": {"450 nm": 46, "550 nm": 52, "633 nm": 53, "650 nm": 54}, "permittivity_at_633_nm": {"ε1": -0.37, "ε2": 19}, "dip_in_reflectance": {"wavelength_nm": 460, "reflectance_percent": 46}, "interband_ε2": {"0.5 eV": 44, "0.75 eV": 26, "1 eV": 31, "1.25 eV": 25, "1.5 eV": 30, "2 eV": 19, "3 eV": 15, "5 eV": 8.6}, "plasmonic_quality_−ε1/ε2_at_633_nm": 0.02, "colour_CIELAB": {"L*": 77, "a*": 0, "b*": 5, "C*": 5}, "sunlight_absorbed_by_an_opaque_piece_percent": 44, "daylight_through_a_10_nm_film_percent": 26, "width_of_hyperbolic_range_eV": 0.0, "absorption_of_a_small_sphere_in_water_um2_per_um3": {"400 to 700 nm": 15, "700 to 1350 nm": 5.2}, "mean_interband_ε2_from_800_to_2500_nm": 29}, "structure": {"cell": {"a": 4.305, "b": 10.418, "c": 7.29}, "sites": [["Dy", "4c", 0, 0.0678, 0.25], ["Ni", "4c", 0, 0.788, 0.25], ["In", "8f", 0, 0.3558, 0.0492]], "relaxed_in": "r²SCAN", "starting_structure": "a calculated one from the Materials Project"}, "ground_state": {"method": "r²SCAN", "program": "our DFT code", "energy_above_hull_meV_per_atom": 0, "magnetic_order_without_4f_moments": "none"}, "notes_on_the_results": {"notes": ["The free electrons' plasma energy is 3.75 eV (4.4 along a, 3.6 along b and 3.2 along c). The plasmon is given for light polarised along a, where the crystal conducts best. That polarisation's ε₁ first rises through zero at 1.08 eV, but with an ε₂ of 14 that is too damped to count as a plasmon. The lowest zero that is sharp, or has little loss, is the plasmon at 12.85 eV.", "For light polarised along a, the ε₂ of the transitions between bands is already over 1 at 0.3 eV, the lowest energy that is looked at, so no onset is given. A clear window, in which it stays under 1 just above the plasmon, is looked for only where the plasmon lies under 5 eV.", "At 633 nm, by axis, ε is −2.2 + 16i along a, −2.5 + 25i along b and 3.6 + 17i along c. Depending on the polarisation, it reflects 53% along a, 59% along b and 48% along c, a contrast of 11 points.", "The absorption of a small sphere of it in water has no strong, clear peak between 0.5 and 5 eV, but rises to 64 μm² per μm³ by 5 eV. The sphere's plasmon needs ε₁ near −3.5 and a small ε₂.", "From 2.90 eV to 4.34 eV, ε₁ is negative for one polarisation and positive for another, and that is the widest of several such stretches. But to count as hyperbolic it has to be larger in size than ε₂ in both, and no such range is 0.05 eV wide. Within that stretch it comes nearest at 3.95 eV, where ε is 3.8 + 11i along a, −3.5 + 9.8i along b and −0.97 + 9.8i along c."]}, "run_times": {"this_property": ["Our DFT code, r²SCAN single point with independent-particle optics (8 atoms, 400 k-points, 68 empty bands): 18 min on 4 vCPUs (AMD EPYC)."]}}